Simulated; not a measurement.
{"formula": "C12H16Cl4CuN2", "space_group": "C2/c", "property": "orbital make-up of the electronic states", "method": {"name": "r²SCAN+rVV10, with Löwdin's projections of the states", "program": "our DFT code", "known_error": "In our tests on 61 crystals, our DFT code and VASP agreed within 0.05 eV on a centre and 1 point on a share nine times in ten, but another choice of orbitals often changes a share by 10 to 60% of itself, and typically moves a centre by 0.1 eV, or by 0.3 for an early metal's d and 0.7 for a metal's p."}, "notes": ["Our DFT code projects the states on free atoms' orbitals, made orthogonal by Löwdin's method, and our own script averages over energy, so counts and shares are approximate.", "A shell's centre is the mean energy of the middle 80% of its filled states, over all its element's atoms, and its marks are the means around their 10% and 90% points. Its count includes its share of the bonds, so a formally empty shell has one too.", "Energies are from the valence-band top, and states are counted down to −12 eV. A shell may have gaps between its marks, so its centre is a mean and needn't be a level. Weight in a distant band can pull a mark far out, and the centre too.", "The shares of the highest filled and the lowest empty state are means over any states that are degenerate with them. Those within 0.3 eV can differ, since a flatter band nearby can outweigh that state.", "The rest of the states lies in shells that aren't named, such as most elements' outer s, or in no orbital, as between the atoms. Most metals' empty p shells aren't projected on, so their neighbours' counts and shares take in part of that weight.", "The remaining notes are on the crystal's structure and ground state.", "r²SCAN binds monovalent Cu in halides too weakly against divalent Cu and the metal, by 0.3 to 0.5 eV for each Cu atom in our tests against measurement. So it makes the real CuCl, CuBr and CuI unstable, and halides with less Cu too stable.", "Without a U, the gap in r²SCAN+rVV10 of a compound with moments on an open d shell can be several times too narrow.", "r²SCAN+rVV10 can choose the wrong magnetic order, or give one to a crystal that really has none."], "caution": "Some of these results are doubtful; see the notes after them.", "structure": {"cell": {"a": 17.907, "b": 8.324, "c": 12.635, "beta": 124.93}, "sites": [["N", "8f", 0.1821, 0.0189, 0.0451], ["H", "8f", 0.0296, 0.2362, 0.9803], ["H", "8f", 0.0306, 0.1344, 0.8581], ["H", "8f", 0.064, 0.3413, 0.8938], ["H", "8f", 0.1004, 0.491, 0.7049], ["H", "8f", 0.1318, 0.1938, 0.7201], ["H", "8f", 0.1332, 0.0629, 0.4839], ["H", "8f", 0.2154, 0.4091, 0.1087], ["H", "8f", 0.2278, 0.3292, 0.3684], ["Cu", "4e", 0, 0.2289, 0.25], ["C", "8f", 0.0658, 0.2244, 0.9341], ["C", "8f", 0.161, 0.1761, 0.0332], ["C", "8f", 0.1665, 0.4413, 0.7782], ["C", "8f", 0.1845, 0.2773, 0.7869], ["C", "8f", 0.2299, 0.2815, 0.118], ["C", "8f", 0.2354, 0.4579, 0.366], ["Cl", "8f", 0.0849, 0.325, 0.452], ["Cl", "8f", 0.1109, 0.1112, 0.2457]], "relaxed_in": "r²SCAN+rVV10", "starting_structure": "a measured one from the Crystallography Open Database"}, "values": {"filled_shells": {"N 2p": {"electrons_per_atom": 3.5, "centre_eV": -7.22, "lower_mark_eV": -11.4, "upper_mark_eV": -2.8}, "H 1s": {"electrons_per_atom": 0.6, "centre_eV": -5.82, "lower_mark_eV": -10.2, "upper_mark_eV": -3.7}, "Cu 3d": {"electrons_per_atom": 9.3, "centre_eV": -1.87, "lower_mark_eV": -3.4, "upper_mark_eV": -0.2}, "C 2p": {"electrons_per_atom": 2.8, "centre_eV": -5.16, "lower_mark_eV": -9.4, "upper_mark_eV": -1.9}, "Cl 3p": {"electrons_per_atom": 5.6, "centre_eV": -1.57, "lower_mark_eV": -3.3, "upper_mark_eV": -0.3}}, "shares_within_0.3_eV_of_the_valence_band_top_percent": {"Cl 3p": 60, "Cu 3d": 37, "C 2p": 1, "the rest": 2}, "shares_within_0.3_eV_of_the_conduction_band_bottom_percent": {"Cu 3d": 53, "Cl 3p": 43, "C 2p": 1, "the rest": 3}, "shares_of_the_highest_filled_state_percent": {"Cl 3p": 52, "Cu 3d": 45, "C 2p": 1, "the rest": 1}, "shares_of_the_lowest_empty_state_percent": {"Cu 3d": 53, "Cl 3p": 43, "C 2p": 1, "the rest": 3}}, "ground_state": {"method": "r²SCAN+rVV10", "program": "our DFT code", "energy_above_hull_meV_per_atom": 139, "magnetic_order": "antiferromagnetic", "kind_of_order_is_decided_in_this_method": false}, "notes_on_the_results": {"notes": ["What a shell has below the lowest energy that is counted, as in the 2s bands of N, O and F, is left out, so its count can be short. That limit may run through a band here, so the marks and centres of N 2p and H 1s may depend on it.", "The remaining notes are on the crystal's structure and ground state.", "The magnetic order is undecided, since the lowest states are too close to rank with confidence. The spins lie 7.4 Å or more apart and hardly couple, so they would be paramagnetic at all but the lowest temperatures.", "The gap depends on the order: in r²SCAN+rVV10 and on the same k-points, another state, with a net moment of 1.0 μB per formula unit, has a gap that is 0.05 eV narrower."]}, "run_times": {"this_property": ["Our DFT code, r²SCAN+rVV10 single point with density of states (70 atoms, 4×4×4 k-mesh, 8×8×8 k-mesh for the density of states, spin-polarised): 26 min on 16 vCPUs (Intel Xeon)."]}}